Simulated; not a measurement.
{"formula": "AgCdO2", "space_group": "C2/m", "property": "electric field gradients and quadrupole couplings", "method": {"name": "r²SCAN", "program": "dft", "known_error": "In our tests on 74 crystals, 83 quadrupole couplings of various elements lay typically 10% from the measured ones, and within 25% four times in five, though small ones can be far off."}, "notes": ["The gradients are for atoms at rest. Vzz is the tensor's principal value of largest size. A coupling is the size of eQVzz/h, for the isotope's tabulated quadrupole moment Q (Stone, IAEA, INDC(NDS)-0833, 2021). A site's number counts its element's sites in the structure's order.", "The remaining notes are on the crystal's structure and ground state.", "The gap of an oxide of Zn, Cd, In or tetravalent Sn in r²SCAN is often half the real one."], "caution": "The crystal's structure or ground state is in some doubt; see the notes after the results.", "structure": {"cell": {"a": 6.722, "b": 9.166, "c": 3.38, "beta": 92.21}, "sites": [["Ag", "2a", 0, 0, 0], ["Ag", "2b", 0, 0.5, 0], ["Cd", "4f", 0.25, 0.25, 0.5], ["O", "4g", 0, 0.2266, 0], ["O", "4i", 0.2499, 0, 0.3726]], "relaxed_in": "r²SCAN", "starting_structure": "a calculated one from the Materials Project"}, "values": {"sites": {"Ag1": {"Vzz_1e21_V_per_m2": -4.11, "asymmetry": 0.02}, "Ag2": {"Vzz_1e21_V_per_m2": -11.8, "asymmetry": 0.32}, "Cd": {"Vzz_1e21_V_per_m2": -6.09, "asymmetry": 0.42}, "O1": {"Vzz_1e21_V_per_m2": 7.29, "asymmetry": 0.18, "Vzz_axis": "along b (towards a neighbouring Ag)", "isotope": "17O", "quadrupole_coupling_size_MHz": 4.51, "highest_NQR_line_MHz": 1.35}, "O2": {"Vzz_1e21_V_per_m2": 6.73, "asymmetry": 0.15, "Vzz_axis": "towards a neighbouring Ag", "isotope": "17O", "quadrupole_coupling_size_MHz": 4.17, "highest_NQR_line_MHz": 1.24}}}, "ground_state": {"method": "r²SCAN", "program": "dft", "energy_above_hull_meV_per_atom": 6, "magnetic_order": "none"}, "notes_on_the_results": {"notes": ["By Löwdin's projections, O1's p orbital along the axis of Vzz holds 1.58 electrons, and the two across it 1.80 each on average; O2's p orbital along the axis of Vzz holds 1.58 electrons, and the two across it 1.77 each on average. These counts move charge from anions to cations, so they compare only between sites with like neighbours, and to about 0.03 electron. In our tests such counts followed large changes of a gradient, but not always those of about 10%.", "The remaining notes are on the crystal's structure and ground state.", "Only estimates put some other structures of this formula higher, so one may still be lower. They rest partly on a stored DFT result in the DFT code's r²SCAN, and partly on a structure that a learned potential relaxed, and DFT didn't."]}, "run_times": {"this_property": ["r²SCAN single point with electric field gradients, 2 runs (8 atoms): 12 s (1,936 k-points) and 14 s (3,744 k-points) on 16 vCPUs (AMD EPYC).", "r²SCAN single point (8 atoms, 864 k-points): 17 s on 16 vCPUs (Intel Xeon).", "Together these used 11 vCPU-minutes."]}}